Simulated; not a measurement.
{"formula": "Ni3Sn4", "space_group": "R-3m", "property": "electric field gradients and quadrupole couplings", "method": {"name": "r²SCAN", "program": "our DFT code", "known_error": "In our tests on 74 crystals, 83 quadrupole couplings of various elements lay typically 10% from the measured ones, and within 25% four times in five, though small ones can be far off."}, "notes": ["The gradients are for atoms at rest. Vzz is the tensor's principal value of largest size. A coupling is the size of eQVzz/h, for the isotope's tabulated quadrupole moment Q (Stone, IAEA, INDC(NDS)-0833, 2021). A site's number counts its element's sites in the structure's order.", "Spin–orbit coupling is left out, which can move the gradients at and beside Sn. In our tests it moved some heavy elements' by next to nothing, and Bi's in Bi₂Se₃ by over half.", "The remaining notes are on the crystal's structure and ground state.", "r²SCAN puts grey tin, the reference for Sn, about 0.1 eV per atom too far below white tin, the metal (against the real difference in Mehl et al., arXiv:2010.07168). So a metal's formation energy can be about 0.1 eV too high for each Sn atom, as our fit to measured intermetallics also finds, with a wide scatter. That changes its energy above the hull only where elemental Sn is a competing phase."], "caution": "Some of these results are doubtful; see the notes after them.", "structure": {"cell": {"a": 4.1, "c": 26.272}, "sites": [["Ni", "3a", 0, 0, 0], ["Ni", "6c", 0, 0, 0.0951], ["Sn", "6c", 0, 0, 0.2014], ["Sn", "6c", 0, 0, 0.3789]], "relaxed_in": "r²SCAN", "starting_structure": "a calculated one from the Alexandria database"}, "values": {"sites": {"Ni1": {"Vzz_1e21_V_per_m2": -4.57, "asymmetry": 0.0, "Vzz_axis": "along c (towards a neighbouring Ni)", "isotope": "61Ni", "quadrupole_coupling_size_MHz": 17.9, "highest_NQR_line_MHz": 8.94}, "Ni2": {"Vzz_1e21_V_per_m2": -1.66, "asymmetry": 0.0, "Vzz_axis": "along c (along its bonds to Ni and Sn)", "isotope": "61Ni", "quadrupole_coupling_size_MHz": 6.49, "highest_NQR_line_MHz": 3.25}, "Sn1": {"Vzz_1e21_V_per_m2": 5.53, "asymmetry": 0.0}, "Sn2": {"Vzz_1e21_V_per_m2": 12.3, "asymmetry": 0.0}}}, "ground_state": {"method": "r²SCAN", "program": "our DFT code", "energy_above_hull_meV_per_atom": 12, "magnetic_order": "none"}, "notes_on_the_results": {"notes": ["By Löwdin's projections, Ni1's d orbitals hold 8.93 electrons, and dxy + dx²−y² − (dxz + dyz)/2 − dz² is +0.02, with z along the axis of Vzz; Ni2's d orbitals hold 8.94 electrons, and dxy + dx²−y² − (dxz + dyz)/2 − dz² is +0.03, with z along the axis of Vzz. These counts move charge from anions to cations, so they compare only between sites with like neighbours, and to about 0.03 electron. A positive imbalance makes Vzz more positive, but uneven p orbitals, which aren't counted, often outweigh it.", "The gradient at Ni1 and Ni2 is less sure than the known error says. In our repeats of gradients over 0.3 × 10²¹ V/m² that passed our other checks, our DFT code's and VASP's sizes differed by over a quarter at 17 of 48 sites of Ni and 12 of 44 of Ir, against 4% of all others.", "At Sn1 and Sn2, a coarser mesh of k-points may change the gradient by up to a quarter, or by 0.04 × 10²¹ V/m² where it is small.", "The remaining notes are on the crystal's structure and ground state.", "Another structure of this formula, a measured one (COD 2106093) in space group C2/m, lies 5 meV per atom below the crystal."]}, "run_times": {"this_property": ["Our DFT code, r²SCAN single point with electric field gradients (7 atoms, 3,200 k-points): 13 s on 16 vCPUs (AMD EPYC).", "Our DFT code, r²SCAN single point with electric field gradients (7 atoms, 1,728 k-points): 22 s on 4 vCPUs (AMD EPYC).", "Our DFT code, r²SCAN single point (7 atoms, 722 k-points): 16 s on 4 vCPUs (AMD EPYC).", "Together these used 6.0 vCPU-minutes."]}}